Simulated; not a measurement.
{"property": "the formation energy and dipole of a step, from a vicinal face", "crystal": "fcc Ir", "terrace": "(111)", "step": "the B step (close-packed, with a triangular microfacet)", "vicinal_face": "(553)", "PBEsol_sizes_ang": {"terraces' width": 10.18, "step's period": 2.71, "step's height": 2.21}, "series": ["The B step (close-packed, with a triangular microfacet) on Ir(111), by the terraces' width", "The B step (close-packed, with a triangular microfacet) between (111) terraces, on the (553) faces of fcc crystals, by the crystal"], "method": "Plane-wave PAW DFT in VASP 6.6.1, in r²SCAN+rVV10, PBEsol, RPBE and LDA, with the dataset Ir (made for PBE), a cutoff of 400 eV and 0.3 eV of first-order Methfessel–Paxton smearing, from which the energies are extrapolated to none. In rVV10, b is 11.95. PBEsol relaxed the atoms, keeping their symmetry, until no force passed 0.010 eV/Å, with rough real-space projectors and 28 k-points in the whole zone. Each method's energy is a single point on that structure, stretched to the method's own bulk lattice, on 144 k-points in PBEsol and as dense a mesh in the others. Each slab's energy includes a small correction for the truncation of its Ewald sum. The runs have no spin. There is no spin–orbit, zero-point or thermal term. No reconstruction was tried, though some real faces and edges have one.", "definitions": "A vicinal face is a regular staircase of terraces and steps, each one layer high. The step's energy is the face's energy less that of its terraces, for each period or length of step, so it includes the steps' interaction at this spacing. The terraces' part is read from a straight line through the energies of relaxed flat slabs of 4 to 12 layers, whose single points have 1681 k-points, at as many Ir atoms for the area projected on the terrace. That fit, and the mean that gives the terrace's work function, weight the thicker slabs more. The dipole is the fall in the work function from the flat terrace's, times the face's area for each period of step and the vacuum's permittivity, and is positive with its positive end outward. Each slab was cut from the bulk crystal with a centre of inversion, so that its two faces are alike, and no atom is held. Lengths are in Å, and atoms are listed from the outermost in. Neighbours are those within 3.25 Å as cut. An atom's move and the mean change in its distances to them are from the slab as cut. Its d centre is the mean energy of its filled d states, relative to the Fermi level.", "known_errors": "This method missed our check against 13 measured step energies, some of which are free energies at high temperature. r²SCAN+rVV10's median error was 17% (PBEsol 11%, LDA 14%, RPBE 41%), within our mark of 20%, but only 61% of clearly different pairs came in the right order, where we asked for 80%. Its eight values on Cu, Ag, Pt and Pb were all within 20%, and two on TiN(100) within 31%. On Nb(110) it was five times the measured value, whose surface probably held oxygen. Its dipoles were 28% under the measured one on Cu(111), and 76% under on Pt(111). In PBEsol tests, steps' energies on Cu(111), Cu(100), Ru(0001), Mo(110) and Ir(111) stayed within ±1.5% in slabs 16 to 24 Å thick. Al's were up to 17% higher at 18 Å than at 24 Å with a denser k-mesh and wider smearing, and their dipoles were up to 3.5 times as large, or of the other sign. From 24 to 36 Å, four of Al's then stayed within ±3%, though their dipoles still moved by 10 to 28%. One on Ir(110) varied by ±9% from 18 to 30 Å, one on Pb(100) by ±10% from 18 to 24 Å, and one on Pb(111) by ±13% from 18 to 36 Å. On wide terraces of Cu and Ag, a k-mesh 1.7 times as dense each way moved them by 1 to 3%. Relaxing in each method moved those on Cu, Ru, Mo and TiN(100) by at most 0.5%. None of 13 steps found a lower structure when shaken in a cell twice as long.", "step_energy_meV_per_period": {"r²SCAN+rVV10": 648, "PBEsol": 656, "RPBE": 522, "LDA": 682}, "step_energy_meV_per_ang": {"r²SCAN+rVV10": 238.3, "PBEsol": 241.8, "RPBE": 189.8, "LDA": 252.0}, "agreement": "The methods agree on its sign, and their range is 26% of their mean.", "changes_in_PBEsol's_energy_per_period_in_numerical_checks": {"a slab about 13 Å thick in place of 18": "+30 meV (5%)", "a k-mesh about 1.25 times as coarse each way": "-3 meV (0%)", "the two flat slabs of the nearest thicknesses in place of the line through all": "+4 meV (1%)"}, "trial_with_spin": "In r²SCAN+rVV10, on the relaxation's k-mesh and begun with 1 μB on each transition-metal atom, the thinner slab kept no moment over 0.05 μB.", "vicinal_face's_surface_energy_J_per_m2": {"r²SCAN+rVV10": 3.18, "PBEsol": 2.979, "RPBE": 2.307, "LDA": 3.13}, "vicinal_face's_work_function_eV": {"r²SCAN+rVV10": 5.32, "PBEsol": 5.34, "RPBE": 5.08, "LDA": 5.57}, "step_dipole_debye_per_period": {"r²SCAN+rVV10": 0.233, "PBEsol": 0.218, "RPBE": 0.211, "LDA": 0.211}, "change_in_PBEsol's_dipole_on_the_thinner_slab": "-0.018 debye (8%)", "in_PBEsol": {"missing_neighbours_per_period_beyond_the_terraces'": 2.0, "estimate_from_the_terrace's_energy_and_square_roots_of_neighbour_counts_meV_per_period": 793, "fall_in_the_step's_energy_by_relaxation_meV_per_period": 198, "slab": {"face": "(553)", "atoms": {"Ir": 35}, "thickness_in_the_terrace's_layers": 8.1, "cell_ang": [[2.712, 0.0, 0.0], [1.356, 10.416, 0.0], [0.0, 0.0, 29.0]], "upper_face's_atoms_that_lack_neighbours": ["Ir at 2.71 7.65 22.85; 7 neighbours; moved by +0.00 -0.12 -0.14; bonds -2.3%; d centre -2.92 eV", "Ir at 1.36 5.44 22.40; 9 neighbours; moved by +0.00 -0.03 -0.09; bonds -1.4%; d centre -3.28 eV", "Ir at 2.71 3.18 21.92; 9 neighbours; moved by +0.00 +0.01 -0.07; bonds -0.9%; d centre -3.20 eV", "Ir at 1.36 0.91 21.44; 9 neighbours; moved by +0.00 +0.03 -0.06; bonds -1.0%; d centre -3.24 eV", "Ir at 1.36 9.05 21.06; 11 neighbours; moved by +0.00 +0.04 +0.07; bonds +0.1%; d centre -3.57 eV"]}}, "terrace's_surface_energy_J_per_m2": {"r²SCAN+rVV10": 2.881, "PBEsol": 2.668, "RPBE": 2.066, "LDA": 2.805}, "terrace's_work_function_eV": {"r²SCAN+rVV10": 5.63, "PBEsol": 5.63, "RPBE": 5.35, "LDA": 5.86}, "bulk_lattices_ang": {"r²SCAN+rVV10": {"a": 3.848}, "PBEsol": {"a": 3.835}, "RPBE": {"a": 3.888}, "LDA": {"a": 3.826}}, "run_times": ["r²SCAN+rVV10 fit of a bulk lattice, in VASP (1 atoms): 113 s on 16 vCPUs (AMD EPYC).", "PBEsol fit of a bulk lattice, in VASP (1 atoms): 34 s on 16 vCPUs (AMD EPYC).", "RPBE fit of a bulk lattice, in VASP (1 atoms): 33 s on 16 vCPUs (AMD EPYC).", "LDA fit of a bulk lattice, in VASP (1 atoms): 56 s on 16 vCPUs (AMD EPYC).", "PBEsol relaxation of a slab, in VASP (35 atoms): 1,005 s on 32 vCPUs (AMD EPYC).", "r²SCAN+rVV10 single point of a slab, in VASP (35 atoms): 1,446 s on 32 vCPUs (AMD EPYC).", "PBEsol relaxation of a slab, in VASP, 10 runs (4 to 25 atoms): 45 to 435 s each on 16 vCPUs (AMD EPYC, Intel Xeon).", "r²SCAN+rVV10 single point of a slab, in VASP, 10 runs (4 to 25 atoms): 92 to 1,298 s each on 16 vCPUs (AMD EPYC, Intel Xeon).", "PBEsol single point of a slab, in VASP, 3 runs (35 atoms): 475 to 1,226 s each on 32 vCPUs (AMD EPYC, Intel Xeon).", "PBEsol single point of a slab, in VASP, 14 runs (4 to 25 atoms): 43 to 625 s each on 16 vCPUs (AMD EPYC, Intel Xeon).", "RPBE single point of a slab, in VASP (35 atoms): 616 s on 32 vCPUs (AMD EPYC).", "RPBE single point of a slab, in VASP, 10 runs (4 to 12 atoms): 36 to 420 s each on 16 vCPUs (AMD EPYC, Intel Xeon).", "LDA single point of a slab, in VASP (35 atoms): 637 s on 32 vCPUs (Intel Xeon).", "LDA single point of a slab, in VASP, 14 runs (4 to 12 atoms): 27 to 483 s each on 16 vCPUs (AMD EPYC, Intel Xeon)."]}